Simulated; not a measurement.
{"formula": "Sc4C2Se", "space_group": "Cmcm", "property": "plasma frequency and Fermi velocity", "method": {"name": "r²SCAN", "program": "The DFT code and BoltzTraP2 26.3.1", "known_error": "In our tests on 28 metals, its plasma frequencies missed the measured ones by 13% in the median and were mostly too high, most of all in the magnets Fe and FeSn, at 1.7 and 2.6 times the measured."}, "notes": ["BoltzTraP2 interpolated the bands from 574 irreducible k-points. The sums over the Fermi surface are at 300 K, without spin–orbit coupling. The plasma frequency is Drude's, unscreened. All electrons are taken to have one mean free path λ, which isn't calculated. Correlations that make electrons heavier are left out.", "These are the figures of the magnetic order that is given, and can change much with that order."], "caution": "The crystal's structure or ground state is in some doubt; see the notes after the results.", "structure": {"cell": {"a": 3.461, "b": 11.291, "c": 11.551}, "sites": [["Sc", "4a", 0, 0, 0], ["Sc", "4c", 0, 0.4271, 0.25], ["Sc", "8f", 0, 0.2582, 0.6051], ["C", "8f", 0, 0.3657, 0.0612], ["Se", "4c", 0, 0.1092, 0.25]], "relaxed_in": "r²SCAN", "starting_structure": "a calculated one from the Alexandria database"}, "values": {"plasma_frequency_eV": 1.86, "rms_fermi_velocity_1e5_m_per_s": 2.42, "resistivity_times_mean_free_path_1e-16_ohm_m2": 36.5, "lowest_plasma_frequency_eV": 1.43, "highest_plasma_frequency_eV": 2.46, "resistivity_times_mean_free_path_along_best_axis_1e-16_ohm_m2": 21.3, "resistivity_times_mean_free_path_along_worst_axis_1e-16_ohm_m2": 57.1}, "ground_state": {"method": "r²SCAN", "program": "dft", "energy_above_hull_meV_per_atom": 24, "magnetic_order": "antiferromagnetic"}, "notes_on_the_results": {"notes": ["The plasma frequency is 2.46 eV along a, 1.49 along c and 1.43 along b, with a root mean square of 1.86. On their own k-mesh, these sums have 0.36 states per eV and atom at the Fermi level.", "The resistivity times λ is 21.3 × 10⁻¹⁶ Ω m² along a, 56.3 along c and 57.1 along b, with a harmonic mean of 36.5.", "The remaining notes are on the crystal's structure and ground state.", "Only some starts reach its moments, and DFT often gives such a metal moments that the real one lacks, so this one's may not be real."]}, "run_times": {"this_property": ["r²SCAN single point with band energies, 8 runs (28 atoms, 240 k-points, spin-polarised): from 91 s (bands at 40 k-points) to 3.6 min (bands at 320 k-points) on 16 vCPUs (AMD EPYC), summing to 21 min.", "BoltzTraP2, band interpolation and Boltzmann transport, 4 runs (28 atoms, 16 bands): from 3 s (40 irreducible k-points) to 6 s (574 irreducible k-points) on 4 vCPUs (AMD EPYC), summing to 16 s.", "Together these used 5.5 vCPU-hours."]}}